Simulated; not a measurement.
{"subject": "A step of wet etching: the Si–C bond of Si(OH)₃–CH₃, attacked in water by OH⁻, with no further water molecules", "context": "The cluster is a free molecule that stands for one site of a low-k organosilicate, with no lattice to hold it. The etchant is met in TMAH, KOH and ammonia baths. Clusters and etchants are crossed systematically, so this needn't be a workable etch, and one step's rate isn't a film's etch rate.", "cluster_smiles": "O[Si:1](O)(O)[CH3:2]", "etchant_smiles": "[OH-:3]", "numbered_atoms": "1 is the centre, 2 leaves it, and 3 or an atom like it attacks. Protons on N, O, S and halogens are free to move, so the names are of the starting forms.", "total_charge": -1, "method": {"search": "A learned potential (OrbMol-v2), with a correction for the solvent that we fitted to DFT, searched at random for the complexes, intermediates and saddles, with protons passing directly or by way of the other molecules. It kept only paths on which the named etchant breaks the named bond, though a water may bind the centre too, and which leave the cluster's other bonds whole. So an attack by another of the molecules, on another bond or on a capping group may be faster. Most of that search ran on a quicker network that we taught to copy the potential, which then refined the lowest. All structures are closed shells, so no path by way of radicals, or of the solid's own electrons and holes, was searched.", "structures_and_vibrations": "B3LYP-D4 in PySCF, in a C-PCM continuum of water with SMD's radii (but at least 2 Å for metals), then converged the lowest candidates, followed each saddle downhill to both its ends by relaxations in short steps, and gave the vibrations, by differences of its forces. Its basis is def2-SVP on H to F, and def2-TZVP on heavier atoms without the main groups' f functions, with diffuse functions on N, chalcogens and halogens. Every structure, vibration and energy here is from DFT or beyond. ", "energies": "Final energies are single points by PySCF, in the def2-TZVPD basis with density fitting, in SMD's continuum of water at 25 °C, with SMD18's radii for Br and I and at least 2 Å for each metal. Elements past Kr have def2's scalar-relativistic core potentials, and there is no other relativity, no spin–orbit coupling and no counterpoise correction. The second continuum is C-PCM, with 1.2 times the van der Waals radii (1.32 Å for H, and at least 2.4 Å for metals) and no surface tensions. The values in a vacuum are on the same structures. There most ions with two or more negative charges don't bind their last electrons, which only the basis holds in. CCSD(T) is a composite estimate of its basis limit in a vacuum, with ωB97M-V's solvation energy added: Hartree–Fock in quadruple zeta, MP2's correlation extrapolated from triple and quadruple zeta (both by PySCF), and Psi4's DLPNO-CCSD(T) less its local MP2 in triple zeta, with its normal cut-offs, but for a tight one on pairs and looser ones on triples. The bases are jun-cc-pV(n+d)Z for H, B to F and Al to Cl, cc-pwCVnZ for the d block, and aug-cc-pwCVnZ less its highest diffuse shell for the heavier p block, with core potentials from Cu on. The d block's outer cores and the heavier p block's d shells are correlated, and other cores are frozen. On 14 small reactions of ours, the local approximation was 0.014 eV (0.6% of their mean size) from canonical CCSD(T) on average, and at most 0.04 eV (3%), and bound every complex a little too weakly.", "charges_and_bond_orders": "Charges, Wiberg's bond orders (both in intrinsic atomic orbitals) and frontier levels are ωB97M-V's in SMD. Atoms are numbered by their lines in that point's own structure, and angles are in degrees.", "free_energies": "A free energy adds to each method's energy the zero-point and thermal terms of a rigid rotor and harmonic oscillator, with Grimme's free-rotor entropy for soft modes, at 1 mol/L. Each state is the lowest arrangement that was found for it, with no symmetry number or entropy of conformers, so values are for one bond. Changes of conformer and of hydrogen bonds, the moves of protons away from an intermediate's centre or within the reactants' and products' complexes, and a metal's uptake of water are all taken to be fast.", "barriers_and_rates": "The barrier is the largest rise in free energy along the path, from the separate reactants, their complex, or any intermediate that is reached before that rise's top. B3LYP-D4, with estimated thermal terms, judges which minima off the path are so reached. But where such a minimum seemed deep enough to raise the barrier, and its way in lay within about 30 kJ/mol of that top, ωB97M-V at 25 °C settles it for all methods. Every method's barrier is along the path that is lowest by ωB97M-V, which needn't be its own lowest. Rates are Eyring's, with no tunnelling or recrossing. The continuum is that of pure water at 25 °C at every temperature, which is a rough stand-in for a hot or concentrated bath, and its own entropy is counted in the energy. Bringing molecules together costs a gas's entropy here, so a barrier from the separate reactants probably grows too fast with temperature, by roughly 15 kJ/mol in 100 K, and these rates give no reliable activation energy."}, "known_errors": "These calculations missed their check against measurements, in every method. On 31 measured rates of molecules in water, ωB97M-V's barriers are 13 kJ/mol (17%) off on average, which is over a hundredfold in rate. It orders 49 of 53 clearly different pairs of molecules' rates rightly, but its differences are about as far off as the measured ones are large. Against 19 etch rates of Si, Ge and their compounds, each taken as one site's barrier, it's 27 kJ/mol (30%) off, and orders only 16 of 21 clear pairs rightly, so it doesn't predict selectivities. Its 22 activation energies are 30 kJ/mol (51%) too low on average. No molecule tested an oxidation, fluoride's attack on Si, or any bond of Si or Ge but Si–O, and nothing tested HfO₂, ZrO₂, a low-k film or any III–V compound but AlN. The continuum alone hydrates a small ion too weakly, so with few waters the separate reactants lie too high, by tens of kJ/mol where there are none, and the levels above them are too low. The barrier can still be much higher, with so little water to carry a proton or hydrate the group that leaves. Water's own path also runs in such a bath, so a barrier above water's doesn't mean that this etchant slows the step. In our own tests, three new searches in place of the one, with an earlier and less thorough way of following them up, moved 102 barriers by 4 kJ/mol (6%) on average, 13 of them by over 10, and by at most 26. Converging and vibrating the structures again in a triple-zeta basis on every atom moved 21 smaller cases' barriers by 1.2 kJ/mol (1.4%) on average, and by at most 4. The forces leave out the grid's response. Adding it, on a finer grid, moved 34 structures' free energies by 0.3 kJ/mol on average (0.4% of a typical barrier), and by at most 3.", "separate_reactants": {"about": "The zero of every level is the cluster alone at 1 mol/L, and the etchant together with its waters at 1 mol/L, each in the continuum.", "cluster": {"centre": "Si2", "centre's_charge": 1.86, "centre's_neighbours": [{"atoms": "Si2–C1", "group": "CH₃, which leaves", "length_ang": 1.842, "bond_order": 0.79, "charge": -0.95}, {"atoms": "Si2–O3", "group": "OH", "length_ang": 1.65, "bond_order": 0.74, "charge": -0.92, "hydrogen_bonds_accepted": 0, "angle_from_the_leaving_atom": 114}, {"atoms": "Si2–O4", "group": "OH", "length_ang": 1.65, "bond_order": 0.74, "charge": -0.92, "hydrogen_bonds_accepted": 0, "angle_from_the_leaving_atom": 114}, {"atoms": "Si2–O5", "group": "OH", "length_ang": 1.651, "bond_order": 0.75, "charge": -0.92, "hydrogen_bonds_accepted": 0, "angle_from_the_leaving_atom": 106}], "highest_filled_eV": -11.13, "lowest_empty_eV": 0.699}, "etchant_with_its_waters": {"molecules": "OH⁻", "highest_filled_eV": -9.125}}, "mechanism": "associative: the centre takes a new group, and the bond breaks afterwards", "lowest_path_found": [{"point": "the reactants' complex", "molecules": "SiCH₅O₃⁻ + H₂O", "free_energy_at_25_C_kJ_per_mol": {"ωB97M-V": -42.1, "PBE0-D3(BJ)": -45.7, "r²SCAN-D4": -49.4, "LC-ωPBE-D3(BJ)": -40.1, "CCSD(T)": -44.1, "ωB97M-V in C-PCM": -60.9}, "energy_without_thermal_terms_by_ωB97M-V_kJ_per_mol": -75.7, "centre": "Si2", "centre's_charge": 1.79, "centre's_neighbours": [{"atoms": "Si2–C5", "group": "CH₃, which leaves", "length_ang": 1.863, "bond_order": 0.75, "charge": -0.95}, {"atoms": "Si2–O1", "group": "OH", "length_ang": 1.685, "bond_order": 0.68, "charge": -0.94, "hydrogen_bonds_accepted": 0, "angle_from_the_leaving_atom": 103}, {"atoms": "Si2–O3", "group": "OH", "length_ang": 1.687, "bond_order": 0.66, "charge": -0.95, "hydrogen_bonds_accepted": 0, "angle_from_the_leaving_atom": 108}, {"atoms": "Si2–O4", "group": "O", "length_ang": 1.585, "bond_order": 1.03, "charge": -1.16, "hydrogen_bonds_accepted": 1, "angle_from_the_leaving_atom": 117}]}, {"point": "saddle 1", "what": "Between the two ends of its descents, Si2–O6 forms.", "unstable_mode_per_cm": "200i", "that_mode_mostly_changes": ["Si2–O6"], "free_energy_at_25_C_kJ_per_mol": {"ωB97M-V": 13.9, "PBE0-D3(BJ)": 16.3, "r²SCAN-D4": 10.8, "LC-ωPBE-D3(BJ)": 20.3, "CCSD(T)": 15.9, "ωB97M-V in C-PCM": -7.3}, "energy_without_thermal_terms_by_ωB97M-V_kJ_per_mol": -26.8, "centre": "Si2", "centre's_charge": 1.81, "centre's_neighbours": [{"atoms": "Si2–C5", "group": "CH₃, which leaves", "length_ang": 1.863, "bond_order": 0.77, "charge": -0.94}, {"atoms": "Si2–O1", "group": "OH", "length_ang": 1.672, "bond_order": 0.71, "charge": -0.95, "hydrogen_bonds_accepted": 0, "angle_from_the_leaving_atom": 118}, {"atoms": "Si2–O3", "group": "OH", "length_ang": 1.672, "bond_order": 0.71, "charge": -0.95, "hydrogen_bonds_accepted": 0, "angle_from_the_leaving_atom": 118}, {"atoms": "Si2–O4", "group": "OH", "length_ang": 1.694, "bond_order": 0.67, "charge": -0.94, "hydrogen_bonds_accepted": 0, "angle_from_the_leaving_atom": 101}, {"atoms": "Si2–O6", "group": "OH", "length_ang": 2.383, "bond_order": 0.21, "charge": -1.1, "hydrogen_bonds_accepted": 0, "angle_from_the_leaving_atom": 86}]}, {"point": "intermediate 1", "what": "an adduct", "molecules": "SiCH₇O₄⁻", "free_energy_at_25_C_kJ_per_mol": {"ωB97M-V": -10.2, "PBE0-D3(BJ)": -6.7, "r²SCAN-D4": -12.7, "LC-ωPBE-D3(BJ)": -5.1, "CCSD(T)": -11.3, "ωB97M-V in C-PCM": -31.0}, "energy_without_thermal_terms_by_ωB97M-V_kJ_per_mol": -56.8, "centre": "Si2", "centre's_charge": 1.78, "centre's_neighbours": [{"atoms": "Si2–C5", "group": "CH₃, which leaves", "length_ang": 1.891, "bond_order": 0.72, "charge": -0.94}, {"atoms": "Si2–O1", "group": "OH", "length_ang": 1.804, "bond_order": 0.53, "charge": -0.99, "hydrogen_bonds_accepted": 0, "angle_from_the_leaving_atom": 94}, {"atoms": "Si2–O3", "group": "OH", "length_ang": 1.714, "bond_order": 0.67, "charge": -0.94, "hydrogen_bonds_accepted": 0, "angle_from_the_leaving_atom": 123}, {"atoms": "Si2–O4", "group": "OH", "length_ang": 1.715, "bond_order": 0.66, "charge": -0.94, "hydrogen_bonds_accepted": 0, "angle_from_the_leaving_atom": 117}, {"atoms": "Si2–O6", "group": "OH", "length_ang": 1.802, "bond_order": 0.54, "charge": -0.99, "hydrogen_bonds_accepted": 0, "angle_from_the_leaving_atom": 91}]}, {"point": "saddle 2", "what": "Between the two ends of its descents, Si2–C5 breaks and H7 moves from O1 to C5.", "unstable_mode_per_cm": "341i", "that_mode_mostly_changes": ["C5–H7"], "free_energy_at_25_C_kJ_per_mol": {"ωB97M-V": 69.2, "PBE0-D3(BJ)": 69.1, "r²SCAN-D4": 62.3, "LC-ωPBE-D3(BJ)": 82.9, "CCSD(T)": 70.1, "ωB97M-V in C-PCM": 38.8}, "energy_without_thermal_terms_by_ωB97M-V_kJ_per_mol": 36.6, "centre": "Si2", "centre's_charge": 1.9, "centre's_neighbours": [{"atoms": "Si2–C5", "group": "CH₃, which leaves", "length_ang": 2.787, "bond_order": 0.17, "charge": -1.07}, {"atoms": "Si2–O1", "group": "OH", "length_ang": 1.649, "bond_order": 0.73, "charge": -0.97, "hydrogen_bonds_accepted": 0, "angle_from_the_leaving_atom": 73}, {"atoms": "Si2–O3", "group": "OH", "length_ang": 1.661, "bond_order": 0.71, "charge": -0.93, "hydrogen_bonds_accepted": 0, "angle_from_the_leaving_atom": 81}, {"atoms": "Si2–O4", "group": "OH", "length_ang": 1.661, "bond_order": 0.71, "charge": -0.93, "hydrogen_bonds_accepted": 0, "angle_from_the_leaving_atom": 81}, {"atoms": "Si2–O6", "group": "OH", "length_ang": 1.666, "bond_order": 0.69, "charge": -0.94, "hydrogen_bonds_accepted": 0, "angle_from_the_leaving_atom": 174}], "other_changing_bonds": [{"atoms": "C5–H7", "length_ang": 1.883, "bond_order": 0.14}]}, {"point": "the products' complex", "molecules": "SiH₃O₄⁻ + CH₄", "free_energy_at_25_C_kJ_per_mol": {"ωB97M-V": -127.0, "PBE0-D3(BJ)": -121.8, "r²SCAN-D4": -133.0, "LC-ωPBE-D3(BJ)": -120.8, "CCSD(T)": -130.5, "ωB97M-V in C-PCM": -139.8}, "energy_without_thermal_terms_by_ωB97M-V_kJ_per_mol": -157.4, "centre": "Si2", "centre's_charge": 1.86, "centre's_neighbours": [{"atoms": "Si2–C5", "group": "CH₄, which leaves", "length_ang": 4.034, "bond_order": 0, "charge": -0.68}, {"atoms": "Si2–O1", "group": "OH", "length_ang": 1.677, "bond_order": 0.67, "charge": -0.95, "hydrogen_bonds_accepted": 0}, {"atoms": "Si2–O3", "group": "O", "length_ang": 1.566, "bond_order": 1.1, "charge": -1.24, "hydrogen_bonds_accepted": 0}, {"atoms": "Si2–O4", "group": "OH", "length_ang": 1.67, "bond_order": 0.67, "charge": -0.94, "hydrogen_bonds_accepted": 0}, {"atoms": "Si2–O6", "group": "OH", "length_ang": 1.676, "bond_order": 0.67, "charge": -0.94, "hydrogen_bonds_accepted": 0}]}], "barrier": {"at_25_C_kJ_per_mol": {"ωB97M-V": 111.3, "PBE0-D3(BJ)": 114.8, "r²SCAN-D4": 111.7, "LC-ωPBE-D3(BJ)": 123.0, "CCSD(T)": 114.2, "ωB97M-V in C-PCM": 99.7}, "range_over_the_methods_kJ_per_mol": 23.3, "that_range_as_percent_of_ωB97M-V's_barrier": 21, "by_ωB97M-V_it_runs": "from the reactants' complex to saddle 2", "its_parts_by_ωB97M-V_kJ_per_mol": {"energy_in_a_vacuum": 62.8, "the_continuum": 49.6, "zero_point_energy": -5.8, "thermal_enthalpy": -3.0, "minus_T_times_entropy": 7.7}, "the_same_rise_by_the_structures'_B3LYP-D4_kJ_per_mol": 144.9}, "rates": [{"celsius": 25, "barrier_by_ωB97M-V_kJ_per_mol": 111.3, "log10_of_the_rate_per_second_with_1_mol_per_L_of_etchant": {"ωB97M-V": -6.7, "PBE0-D3(BJ)": -7.3, "r²SCAN-D4": -6.8, "LC-ωPBE-D3(BJ)": -8.8, "CCSD(T)": -7.2, "ωB97M-V in C-PCM": -4.7}, "log10_of_the_dilute_rate_constant_from_the_separate_reactants_by_ωB97M-V_L_per_mol_s": 0.7}, {"celsius": 80, "barrier_by_ωB97M-V_kJ_per_mol": 112.3, "log10_of_the_rate_per_second_with_1_mol_per_L_of_etchant": {"ωB97M-V": -3.7, "PBE0-D3(BJ)": -4.3, "r²SCAN-D4": -3.8, "LC-ωPBE-D3(BJ)": -5.5, "CCSD(T)": -4.2, "ωB97M-V in C-PCM": -2.0}}], "net_reaction": {"about": "That bond's reaction with the neutral reagent, between separate molecules in the continuum with no explicit water, each at 1 mol/L but for water, which is pure. Against eight measured equilibria, ωB97M-V's net reactions are 28 kJ/mol (109%) too favourable for the four in which HF replaces a borate's OH, and 6 (47%) off on average for the rest.", "smiles": "C[Si](O)(O)O + O >> C + O[Si](O)(O)O", "free_energy_at_25_C_kJ_per_mol": {"ωB97M-V": -99.2, "PBE0-D3(BJ)": -93.7, "r²SCAN-D4": -103.7, "LC-ωPBE-D3(BJ)": -94.5, "CCSD(T)": -100.1, "ωB97M-V in C-PCM": -107.6}, "energy_without_thermal_terms_by_ωB97M-V_kJ_per_mol": -90.0}, "starts_in_the_search": 12265, "doubts": ["Some of these results are doubtful; see the notes after them."], "series": ["Si–CH₃, with OH or F on the centre, in which what changes is the number of F groups on the centre", "Si–CH₃, with OH or OSiH₃ on the centre, in which what changes is the number of OSiH₃ groups on the centre", "Si–CH₃, with OH or CH₃ on the centre, in which what changes is the number of CH₃ groups on the centre", "Si(OH)₃ bound to an organic group, in which what changes is the group that leaves", "Si(OH)₃ bound to a bridging C, in which what changes is the group that leaves", "Si(OH)₃–CH₃ with each etchant"], "structures_ang": {"the separate cluster": ["C -1.303 -0.130 0.599", "Si 0.368 -0.042 -0.171", "O 1.531 -0.867 0.659", "O 0.465 -0.794 -1.636", "O 0.737 1.563 -0.290", "H -1.301 0.343 1.595", "H -1.620 -1.178 0.714", "H -2.048 0.391 -0.025", "H 1.711 -0.606 1.575", "H -0.128 -0.497 -2.342", "H 1.587 1.818 -0.679"], "the reactants' complex": ["O -0.278 1.318 0.662", "Si 0.454 0.008 -0.105", "O 1.715 0.638 -1.033", "O -0.525 -0.780 -1.070", "C 1.198 -0.957 1.305", "O -2.821 0.261 -1.716", "H -0.848 1.867 0.103", "H 2.369 1.165 -0.552", "H -3.402 0.114 -0.957", "H 1.779 -1.813 0.925", "H 1.875 -0.330 1.909", "H 0.414 -1.349 1.973", "H -1.929 -0.143 -1.443"], "saddle 1": ["O 1.082 -1.465 0.345", "Si 0.471 -0.060 -0.324", "O -0.257 -0.230 -1.819", "O 1.920 0.680 -0.795", "C -0.218 1.227 0.833", "O -1.488 -1.322 0.172", "H 0.286 -1.967 0.614", "H -1.096 -0.693 -1.621", "H 2.460 0.173 -1.420", "H -0.334 0.818 1.849", "H 0.443 2.106 0.890", "H -1.211 1.565 0.498", "H -2.059 -0.833 0.780"], "intermediate 1": ["O -0.771 -0.745 -1.501", "Si 0.255 -0.010 -0.211", "O 1.369 -1.277 -0.508", "O 0.325 1.436 -1.132", "C -1.101 -0.128 1.102", "O 1.423 0.645 0.995", "H -1.565 -0.223 -1.676", "H 1.057 -1.852 -1.222", "H 0.843 2.108 -0.667", "H -2.091 0.128 0.689", "H -1.170 -1.170 1.462", "H -0.914 0.512 1.979", "H 2.339 0.576 0.690"], "saddle 2": ["O 0.415 0.066 1.731", "Si 0.180 0.964 0.367", "O 1.320 0.830 -0.833", "O -1.376 1.084 -0.201", "C -0.240 -1.704 -0.321", "O 0.463 2.498 0.952", "H 0.225 -0.825 1.278", "H 1.285 -0.068 -1.206", "H -1.669 0.209 -0.508", "H -0.116 -2.597 0.330", "H 0.412 -1.903 -1.199", "H -1.281 -1.778 -0.706", "H 0.383 3.224 0.318"], "the products' complex": ["O -0.832 -1.253 -1.232", "Si -0.708 -1.682 0.384", "O -1.221 -3.109 0.775", "O -1.580 -0.469 1.129", "C 0.765 2.014 -0.284", "O 0.906 -1.498 0.794", "H -0.368 -1.828 -1.857", "H -0.295 2.004 -0.580", "H -1.342 0.442 0.899", "H 1.164 3.035 -0.372", "H 1.332 1.338 -0.941", "H 0.856 1.673 0.758", "H 1.324 -0.666 0.527"]}, "notes_on_the_results": {"doubts": ["The structures' own method gives a barrier 34 kJ/mol higher, so ωB97M-V's own saddle may lie elsewhere."]}, "run_times": ["search by a learned potential (OrbMol-v2) plus a model of solvation, 2 runs (11 to 13 atoms): 84 to 777 s each on 16 vCPUs (AMD EPYC).", "convergence of saddles, with the descents to their ends, by B3LYP-D4 in C-PCM water, in PySCF, 2 runs (13 atoms): 257 to 280 s each on 4 vCPUs (AMD EPYC, Intel Xeon).", "relaxation of the lowest candidates by B3LYP-D4 in C-PCM water, in PySCF, 8 runs (2 to 13 atoms): 13 to 243 s each on 4 vCPUs (AMD EPYC).", "vibrations by B3LYP-D4 in C-PCM water, in PySCF, 10 runs (2 to 13 atoms): 4 to 289 s each on 4 vCPUs (AMD EPYC, Intel Xeon).", "search by a learned potential (OrbMol-v2) plus a model of solvation, 4 runs (2 to 9 atoms): 10 to 208 s each on 4 vCPUs (AMD EPYC).", "def2-TZVPD single points in PySCF, in four functionals in SMD water, and in ωB97M-V also in C-PCM and a vacuum, 10 runs (2 to 13 atoms): 11 to 176 s each on 4 vCPUs (AMD EPYC, Intel Xeon)."]}